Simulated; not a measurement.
{"series": "Fe at the interfaces of Ru (hcp)", "what_changes": "the other material or the faces that meet", "about": "These values are gathered from the members' own records, and the series may have further members that aren't given here. A pair of members is compared in the methods that have both. The methods disagree on it if two put it in opposite orders, each by more than any stated margin, and it's otherwise too close to tell if one is within that margin. Signs are counted likewise. A percentage is null where the mean size is within the margin. Agreement between methods doesn't show that they're right.", "quantities": [{"quantity": "segregation energy, in eV: the guest's lowest form at the interface less its lowest in the bulk, so negative where it's bound", "methods_and_checks": ["r²SCAN relaxations, from a learned potential's search, with the other methods as single points on those structures, scaled to their own lattices. They're at 0 K, with one guest in a small periodic cell. In our tests on 6 cases at interfaces, twice the area moved the lowest segregation energy by 0.04 eV on average (8% of the mean size, and at most 0.11 eV), and the change in the work of separation by 0.07 eV on average (8% of the mean size, and at most 0.18 eV). Harder searches on other potentials found a form over 0.05 eV lower, in the bulk or at the interface, in none of 20 random cases, and on the faces in 4 of 20. None of those tests had a compound wire or SiO2. Too few measurements could be compared to pass or fail our segregation energies at interfaces. Against the only one, a loosely measured enthalpy at Al's interface with Al₂O₃, r²SCAN bound the guest too weakly, by 57% of the measured size."], "members": [{"member": "coincidence interface of Ru(0001) with β-Si3N4(0001)", "r²SCAN": -0.63, "RPBE": -0.48}, {"member": "coincidence interface of Ru(0001) with Ti-terminated TiN(111)", "r²SCAN": -0.25, "PBEsol": -0.22, "RPBE": -0.21}], "agreement": {"margin": 0.05, "RPBE against r²SCAN": {"on_each_member's_sign": {"agree": 2, "disagree": 0}, "on_each_pair's_order": {"agree": 1, "disagree": 0}, "mean_difference": 0.095, "mean_absolute_difference_as_percent_of_the_mean_size": 21.6, "mean_absolute_difference_in_changes_between_members_as_percent_of_their_mean_size": 28.9}}}, {"quantity": "change in the ideal work of separation, in eV for each guest, when the interface is parted into two free faces, with the guest on the face of the wire", "methods_and_checks": ["r²SCAN relaxations, from a learned potential's search, with the other methods as single points on those structures, scaled to their own lattices. They're at 0 K, with one guest in a small periodic cell. In our tests on 6 cases at interfaces, twice the area moved the lowest segregation energy by 0.04 eV on average (8% of the mean size, and at most 0.11 eV), and the change in the work of separation by 0.07 eV on average (8% of the mean size, and at most 0.18 eV). Harder searches on other potentials found a form over 0.05 eV lower, in the bulk or at the interface, in none of 20 random cases, and on the faces in 4 of 20. None of those tests had a compound wire or SiO2. This sort missed its lab check, of the sign of a guest's effect on adhesion. With the guest in the lowest form that counted on either face, r²SCAN (in some cases r²SCAN+rVV10) had the right sign in 12 of 13 cases where it lowers a measured adhesion, and in 6 of 11 where it raises one (3 of 11 before we found values on oxides' faces unsound, and stopped counting them). With the guest kept on the wire's face those were 9 of 13 and 9 of 11. Most of the measurements are loose, and a bare face can be far more reactive than a real one."], "members": [{"member": "coincidence interface of Ru(0001) with β-Si3N4(0001)", "r²SCAN": 0.07, "RPBE": 0.12}, {"member": "coincidence interface of Ru(0001) with Ti-terminated TiN(111)", "r²SCAN": -0.26, "PBEsol": 0.01, "RPBE": -0.12}], "agreement": {"margin": 0.05, "RPBE against r²SCAN": {"on_each_member's_sign": {"agree": 2, "disagree": 0}, "on_each_pair's_order": {"agree": 1, "disagree": 0}, "mean_difference": 0.095, "mean_absolute_difference_as_percent_of_the_mean_size": 57.6, "mean_absolute_difference_in_changes_between_members_as_percent_of_their_mean_size": 27.3}}}, {"quantity": "change in the ideal work of separation, in eV for each guest, when the interface is parted into two free faces, with the guest on the face of the other material", "methods_and_checks": ["r²SCAN relaxations, from a learned potential's search, with the other methods as single points on those structures, scaled to their own lattices. They're at 0 K, with one guest in a small periodic cell. In our tests on 6 cases at interfaces, twice the area moved the lowest segregation energy by 0.04 eV on average (8% of the mean size, and at most 0.11 eV), and the change in the work of separation by 0.07 eV on average (8% of the mean size, and at most 0.18 eV). Harder searches on other potentials found a form over 0.05 eV lower, in the bulk or at the interface, in none of 20 random cases, and on the faces in 4 of 20. None of those tests had a compound wire or SiO2. This sort missed its lab check, of the sign of a guest's effect on adhesion. With the guest in the lowest form that counted on either face, r²SCAN (in some cases r²SCAN+rVV10) had the right sign in 12 of 13 cases where it lowers a measured adhesion, and in 6 of 11 where it raises one (3 of 11 before we found values on oxides' faces unsound, and stopped counting them). With the guest kept on the wire's face those were 9 of 13 and 9 of 11. Most of the measurements are loose, and a bare face can be far more reactive than a real one."], "members": [{"member": "coincidence interface of Ru(0001) with β-Si3N4(0001)", "r²SCAN": 0.37, "RPBE": 0.83}, {"member": "coincidence interface of Ru(0001) with Ti-terminated TiN(111)", "r²SCAN": 0.7, "PBEsol": 1.07, "RPBE": 0.61}], "agreement": {"margin": 0.05, "RPBE against r²SCAN": {"on_each_member's_sign": {"agree": 2, "disagree": 0}, "on_each_pair's_order": {"agree": 0, "disagree": 1}, "mean_difference": 0.185, "mean_absolute_difference_as_percent_of_the_mean_size": 51.4, "mean_absolute_difference_in_changes_between_members_as_percent_of_their_mean_size": 166.7}}}]}